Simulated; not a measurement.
{"reaction": "TaF5(NCMe) → TaF5 + MeCN", "what": "Loss of NCMe from (acetonitrile)pentafluorotantalum as a neutral molecule, in the gas", "ligands": {"NCMe": "acetonitrile"}, "about": "Each species is calculated as one uncharged molecule in vacuum, in its lowest form found, whatever its form in a real solid, liquid or vapour. Molecules are chosen to fill series, and some have never been made.", "series": ["Loss of L from TaF5L as a neutral molecule, in the gas"], "method": {"program": "The DFT code, in Gaussian basis sets, with all electrons and scalar relativity (X2C).", "structures": "Shapes, conformers and spins were searched with the learned potential OrbMol-v2. The lowest few of each spin were then relaxed in PBE0-D3(BJ), which also gave the harmonic vibrations. That used x2c-TZVPPall on C and H, and the energies' basis on other atoms.", "energies": "Single points on those structures, each with a search for lower electronic states, in x2c-TZVPPall (quadruple zeta from K on) with added diffuse functions, and with no counterpoise correction. Open shells are unrestricted, and so is a singlet where that lowers it. Each species has the spin that is lowest in ωB97M-V, which is the main method. ωB97M(2) is a double hybrid.", "CCSD(T)": "On restricted Hartree–Fock orbitals, in x2c-TZVPPall, plus MP2's change on going to x2c-QZVPPall with added diffuse functions. Hf to Hg instead have cc-pwCVTZ-PP and cc-pwCVQZ-PP, with core potentials. The valence is correlated, with any shells just under it, and the rest is frozen. It isn't extrapolated to a complete basis.", "thermal_terms": "An ideal gas at 1 bar, of rigid rotors with PBE0-D3(BJ)'s unscaled harmonic vibrations. The entropy of modes under about 100 cm⁻¹ is damped by Grimme's formula. Only one conformer counts, so entropies and free energies of floppy molecules are rough. All the methods share these terms, and the spin–orbit shift.", "charges_and_bond_orders": "Intrinsic charges and spin populations come from the DFT code's own form of intrinsic atomic orbitals, and bond orders are Wiberg–Mayer indices in similar orbitals.", "spin_orbit_coupling": "Its shift is that of self-consistent two-component PBE0, in a triple-zeta basis with spin–orbit core potentials on heavy atoms. A light degenerate radical has its first-order lowering instead, and a free F, Cl or Br atom has its hydride's shift plus that lowering (an atom's from the DFT code's built-in PBE atom)."}, "check_against_measurements": "This reaction counts as unchecked, as the check had too few cases like it. On 25 measured binding enthalpies of neutral ligands (mostly CO on transition metals, and amines and ethers on group 13), ωB97M-V is off by a mean of 13 kJ/mol (12%), and misses the marks that were set beforehand.", "check_of_the_search": "Of 139 random reactions that were searched again, with 2.5 times the effort and other random starts, 0 of 263 species and 2 of 32 saddles came out over 4 kJ/mol lower. The largest fall in a barrier was 41 kJ/mol (13%). The reaction enthalpies moved by a mean of 0.1 kJ/mol (0.04%). That leaves out 1 whose repeat hadn't ended.", "products_less_reactants": {"enthalpy_at_298_K_kJ_per_mol": {"ωB97M-V": 91.3, "PBE0-D3(BJ)": 86.5, "r²SCAN-D4": 89.1, "ωB97M(2)": 94.6, "CCSD(T)": 93.8}, "agreement": "The 5 values agree on its sign. They span 8 kJ/mol, or 9% of ωB97M-V's.", "its_parts_kJ_per_mol": {"ωB97M-V electronic energy": 97.3, "spin–orbit shift": -0.6, "PBE0-D3(BJ) zero-point energy": -4.2, "heating to 298 K": -1.2}, "PBE0-D3(BJ)_entropy_at_298_K_J_per_mol_K": 136, "ωB97M-V_Gibbs_energy_at_1_bar_kJ_per_mol": {"298 K": 51, "500 K": 21, "700 K": -8}, "D3(BJ)_dispersion's_part_of_PBE0's_value_kJ_per_mol": 7.4}, "the_broken_bond_in_PBE0-D3(BJ)": {"ligand": "NCMe", "distances_Å": {"Ta–N": 2.298}, "bond_order": 0.34, "relaxed_force_constant_N_per_m": 102, "ligand's_intrinsic_charge_e": 0.2, "ligand's_Bader_charge_e": 0.09, "electronic_energy_to_part_the_unrelaxed_fragments_kJ_per_mol": 130, "their_relaxation_afterwards_kJ_per_mol": {"the rest": -37, "the ligand": -1}}, "ceilings_on_the_rate": {"method": "A rough ceiling, as no path was searched: the equilibrium constant, times the rate at which the two products would rejoin if every collision of hard spheres 5 Å across did so, and at most kT/h. A barrier to rejoining, a change of spin or the need to line up makes the real rate lower, perhaps by powers of ten. It's the forward rate alone, in the high-pressure limit, so a small molecule at a reactor's pressure can be far slower, and a surface far faster. The rates aren't checked against measurements, and an error of 10 kJ/mol changes one 8-fold at 300 °C. The methods share their entropies, whose error can be tenfold too, and isn't in the spread.", "200 °C": {"log10_of_the_rate_per_s": {"ωB97M-V": 7.0, "PBE0-D3(BJ)": 7.6, "r²SCAN-D4": 7.3, "ωB97M(2)": 6.7, "CCSD(T)": 6.8}, "spread_across_methods_in_powers_of_ten": 0.9, "in_ωB97M-V": {"set_by": "the products' parting", "ΔH_kJ_per_mol": 89, "log10_of_the_prefactor_of_exp(−ΔH/RT)_per_s": 16.8}}, "300 °C": {"log10_of_the_rate_per_s": {"ωB97M-V": 8.8, "PBE0-D3(BJ)": 9.3, "r²SCAN-D4": 9.0, "ωB97M(2)": 8.5, "CCSD(T)": 8.6}, "spread_across_methods_in_powers_of_ten": 0.7, "in_ωB97M-V": {"set_by": "the products' parting", "ΔH_kJ_per_mol": 87, "log10_of_the_prefactor_of_exp(−ΔH/RT)_per_s": 16.7}}, "400 °C": {"log10_of_the_rate_per_s": {"ωB97M-V": 10.0, "PBE0-D3(BJ)": 10.4, "r²SCAN-D4": 10.2, "ωB97M(2)": 9.8, "CCSD(T)": 9.9}, "spread_across_methods_in_powers_of_ten": 0.6, "in_ωB97M-V": {"set_by": "the products' parting", "ΔH_kJ_per_mol": 85, "log10_of_the_prefactor_of_exp(−ΔH/RT)_per_s": 16.7}}}, "species": [{"species": "TaF5(NCMe)", "name": "(acetonitrile)pentafluorotantalum", "formula": "C2H3F5NTa", "spin": "singlet", "starts_relaxed": {"by the learned potential": 48, "by DFT, until clearly higher": 1}, "in_PBE0-D3(BJ)": {"bonds_to_the_centre": [{"ligand": "F", "count": 4, "distances_Å": {"Ta–F": 1.879}, "bond_order": 0.78, "relaxed_force_constant_N_per_m": 421, "ligand's_intrinsic_charge_e": -0.49}, {"ligand": "F", "count": 1, "distances_Å": {"Ta–F": 1.843}, "bond_order": 0.85, "relaxed_force_constant_N_per_m": 496, "ligand's_intrinsic_charge_e": -0.44}, {"ligand": "NCMe", "count": 1, "distances_Å": {"Ta–N": 2.298}, "bond_order": 0.34, "relaxed_force_constant_N_per_m": 102, "ligand's_intrinsic_charge_e": 0.2}], "angles_degrees": {"F–Ta–F": [89, 99, 163], "F–Ta–N": [81, 82, 180]}, "centre's_charge_e": {"intrinsic": 2.19, "Bader": 3.28}, "dipole_moment_D": 8.39, "highest_filled_level_eV": -10.8, "orbital_gap_eV": 9.13, "zero_point_energy_kJ_per_mol": 152.9, "entropy_at_298_K_J_per_mol_K": 456, "strongest_harmonic_infrared_bands_[cm⁻¹,km/mol]": [[219, 141], [645, 523], [686, 117], [720, 73], [2454, 132]], "atoms_Å": "Ta 0.000 0.000 0.000; F -1.165 1.339 0.619; F 0.849 -1.287 -1.074; F -1.310 -1.279 0.424; F 0.995 1.330 -0.879; F 1.046 -0.171 1.508; C -2.771 0.452 -3.991; C -1.953 0.318 -2.813; N -1.304 0.213 -1.880; H -3.354 1.371 -3.928; H -2.135 0.487 -4.876; H -3.446 -0.401 -4.065"}}, {"species": "TaF5", "name": "tantalum pentafluoride", "formula": "F5Ta", "spin": "singlet", "starts_relaxed": {"by the learned potential": 16, "by DFT, until clearly higher": 3}, "in_PBE0-D3(BJ)": {"bonds_to_the_centre": [{"ligand": "F", "count": 2, "distances_Å": {"Ta–F": 1.873}, "bond_order": 0.8, "relaxed_force_constant_N_per_m": 454, "ligand's_intrinsic_charge_e": -0.48}, {"ligand": "F", "count": 3, "distances_Å": {"Ta–F": 1.839}, "bond_order": 0.87, "relaxed_force_constant_N_per_m": 495, "ligand's_intrinsic_charge_e": -0.44}], "angles_degrees": {"F–Ta–F": [90, 120, 180]}, "centre's_charge_e": {"intrinsic": 2.27, "Bader": 3.25}, "dipole_moment_D": 0.01, "highest_filled_level_eV": -12.26, "orbital_gap_eV": 9.85, "zero_point_energy_kJ_per_mol": 29.5, "entropy_at_298_K_J_per_mol_K": 350, "strongest_harmonic_infrared_bands_[cm⁻¹,km/mol]": [[105, 9], [208, 47], [241, 27], [664, 292], [715, 344]], "atoms_Å": "Ta 0.000 0.000 0.000; F 1.099 0.159 1.508; F -1.099 -0.156 -1.509; F -0.525 1.751 0.200; F -0.945 -1.343 0.828; F 1.469 -0.407 -1.029"}}, {"species": "MeCN", "name": "acetonitrile", "formula": "C2H3N", "smiles": "CC#N", "spin": "singlet"}], "run_times": ["search over shapes, conformers and spins, with the learned potential OrbMol-v2, 3 runs (6 to 12 atoms): 12 to 44 s each on 4 vCPUs (AMD EPYC, Intel Xeon).", "PBE0-D3(BJ) relaxations and vibrations, in the DFT code (12 atoms): 265 s on 8 vCPUs (AMD EPYC).", "single points in four functionals, with PBE0's charges and bond orders, in the DFT code (12 atoms): 140 s on 8 vCPUs (AMD EPYC).", "PBE0-D3(BJ) relaxations and vibrations, in the DFT code, 2 runs (6 atoms): 22 to 264 s each on 4 vCPUs (AMD EPYC).", "single points in four functionals, with PBE0's charges and bond orders, in the DFT code, 2 runs (6 atoms): 14 to 43 s each on 4 vCPUs (AMD EPYC).", "PBE0 single points without and with spin–orbit coupling, in the DFT code, 3 runs (6 to 12 atoms): 4 to 19 s each on 4 vCPUs (AMD EPYC).", "CCSD(T) in a triple-zeta basis, and MP2 in a quadruple-zeta one, in the DFT code, 2 runs (6 to 12 atoms): 29 to 406 s each on 16 vCPUs (AMD EPYC).", "CCSD(T) in a triple-zeta basis, and MP2 in a quadruple-zeta one, in the DFT code (6 atoms): 6 s on 4 vCPUs (AMD EPYC).", "PBE0-D3(BJ) single points of the two unrelaxed fragments, in the DFT code (6 atoms): 14 s on 4 vCPUs (AMD EPYC)."]}